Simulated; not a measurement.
{"formula": "Ba2LaS3", "space_group": "C2/m", "property": "optical response and colour of a metal", "method": {"name": "r²SCAN+rVV10", "program": "dft", "known_error": "In our tests on 21 metals, its reflectance near 633 nm missed the measured one by 4 percentage points in the median, but by 19 to 28 in copper, TiN and AuAl₂, and in an earlier test by 38 in VN."}, "notes": ["The spectrum is that of independent particles, without local fields or spin–orbit coupling. The free electrons' damping isn't calculated, but taken as 0.1 eV. The transitions between bands are smeared by 0.1 eV, and their lifetimes, which would smooth peaks and dips, are left out.", "A reflectance is a flat surface's at normal incidence, and the colour is that of its mirror reflection in daylight. They and ε are means over polarisations. The film is free-standing and has that mean ε, and the sunlight is AM1.5G. The sphere is far smaller than the wavelength, and a value for a range is a mean over photon energy. The dip is the lowest clear local minimum from 390 to 750 nm, and its place is only rough.", "r²SCAN+rVV10 misplaces the f levels of La, so the transitions from or to them are unreliable.", "The lowest plasmon is taken as the first energy at which ε₁ rises through zero with an ε₂ under 2, or under 5 if that zero is sharp. The strongest peak of energy loss can lie far higher."], "values": {"unscreened_plasma_energy_of_free_electrons_eV": 3.37, "polarisation_of_plasmon_and_onset": "none, as they are those of the mean ε", "lowest_plasmon_eV": 1.49, "interband_onset_eV": null, "width_of_clear_window_above_plasmon_eV": 1.99, "reflectance_percent": {"450 nm": 11, "550 nm": 6, "633 nm": 5, "650 nm": 5}, "permittivity_at_633_nm": {"ε1": 1.8, "ε2": 0.99}, "dip_in_reflectance": {"wavelength_nm": 620, "reflectance_percent": 5}, "interband_ε2": {"0.5 eV": 1.3, "0.75 eV": 0.57, "1 eV": 0.36, "1.25 eV": 0.25, "1.5 eV": 0.58, "2 eV": 0.8, "3 eV": 0.15, "5 eV": 4.5}, "colour_CIELAB": {"L*": 29, "a*": 3, "b*": -16, "C*": 17}, "sunlight_absorbed_by_an_opaque_piece_percent": 66, "daylight_through_a_10_nm_film_percent": 93, "width_of_hyperbolic_range_eV": 0.0, "absorption_of_a_small_sphere_in_water_um2_per_um3": {"400 to 700 nm": 3.4, "700 to 1350 nm": 30}, "mean_interband_ε2_from_800_to_2500_nm": 0.5}, "structure": {"cell": {"a": 7.55, "b": 13.066, "c": 7.619, "beta": 109.29}, "sites": [["Ba", "2a", 0, 0, 0], ["Ba", "2d", 0, 0.5, 0.5], ["Ba", "4g", 0, 0.337, 0], ["La", "4h", 0, 0.1672, 0.5], ["S", "4i", 0.2274, 0, 0.729], ["S", "8j", 0.2477, 0.1746, 0.2675]], "relaxed_in": "r²SCAN+rVV10", "starting_structure": "a calculated one from the Alexandria database"}, "ground_state": {"method": "r²SCAN+rVV10", "program": "dft", "energy_above_hull_meV_per_atom": 31, "magnetic_order": "none"}, "notes_on_the_results": {"notes": ["With the transitions between bands, the lowest plasmon lies at 1.49 eV, where the mean ε₁ rises through zero and ε₂, with the free electrons' part, is 0.89.", "Up to 8 eV, the mean ε₂ of the transitions between bands has local peaks of 0.90 at 1.8 eV and 7.1 at 7.4 eV. It is already over 1 at 0.3 eV, the lowest energy that is looked at, so no onset is given. But it falls under 1 higher up. Counting only energies below 5 eV, it stays there longest from 0.56 eV, and that stretch ends at 3.48 eV. It stays under 1 from the plasmon up to 3.48 eV, which is a clear window of 1.99 eV.", "Between 0.5 and 5 eV, a small sphere of it in water absorbs with its most prominent peak at 1.20 eV, where its cross-section for each volume is 139 μm² per μm³ and ε is −3.6 + 0.82i for the polarisation that absorbs most. The sphere's plasmon needs ε₁ near −3.5 and a small ε₂.", "From 7.61 eV to 7.70 eV, ε₁ is negative for one polarisation and positive for another. But to count as hyperbolic it has to be larger in size than ε₂ in both, and no such range is 0.05 eV wide. Within that stretch it comes nearest at 7.66 eV, where ε is −0.21 + 6.7i at 29° from a and 0.26 + 7.0i at 48° from c."]}, "run_times": {"this_property": ["r²SCAN+rVV10 single point with independent-particle optics (12 atoms, 192 k-points, 96-point k-mesh for the optics, 191 bands, k·p interpolation between the k-points): 54 s on 16 vCPUs (Intel Xeon)."]}}